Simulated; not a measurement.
{"formula": "Sr2LuBiO6", "space_group": "P2_1/c", "property": "elastic stiffness", "method": {"name": "r²SCAN, from the stresses under strains of about 1% with the atoms relaxed, at 0 K", "program": "dft", "known_error": "In our tests of r²SCAN on semiconductors and insulators without moments, the bulk modulus was typically 6% from the measured one (167 crystals), and the shear modulus 4%, mostly too high (57)."}, "notes": ["The constants are the independent ones, in Voigt's notation, with x along a and y in the plane of a and b.", "The first three moduli are a polycrystal's, as Hill's means of Reuss's and Voigt's bounds, and they give the sound speeds and the Debye temperature. The hydrostatic bulk modulus is a single crystal's, in the limit of zero pressure. The minimum conductivity is Cahill's estimate of what vibrations alone would carry in the same solid fully disordered, at high temperature, and isn't the crystal's.", "An elastically stable crystal can still have unstable vibrations.", "The values leave out spin–orbit coupling.", "The remaining notes are on the crystal's structure and ground state.", "The gap in r²SCAN is typically 20 to 30% too narrow, by our tests.", "With spin–orbit coupling a gap in r²SCAN is usually too narrow, so it needn't be nearer the real one than the gap without."], "structure": {"cell": {"a": 5.859, "b": 5.949, "c": 10.175, "beta": 125.07}, "sites": [["Sr", "4e", 0.26, 0.0401, 0.7501], ["Lu", "2a", 0, 0, 0], ["Bi", "2d", 0.5, 0, 0.5], ["O", "4e", 0.1695, 0.027, 0.2556], ["O", "4e", 0.2592, 0.7047, 0.045], ["O", "4e", 0.3442, 0.2144, 0.0464]], "relaxed_in": "r²SCAN", "starting_structure": "a calculated one from the Materials Project"}, "values": {"bulk_modulus_GPa": 135, "shear_modulus_GPa": 73.1, "young_modulus_GPa": 186, "poisson_ratio": 0.27, "elastically_stable": true, "elastic_constants_GPa": {"C11": 221, "C12": 102, "C13": 83.7, "C22": 226, "C23": 76.1, "C33": 243, "C44": 77.3, "C55": 67.8, "C66": 80.2, "C15": -0.4, "C25": 2.8, "C35": -4.2, "C46": 2.6}, "density_g_per_cm3": 7.5, "hydrostatic_bulk_modulus_GPa": 135, "bulk_modulus_bounds_GPa": [135, 135], "shear_modulus_bounds_GPa": [72.5, 73.6], "universal_anisotropy_index": 0.08, "bulk_over_shear_modulus": 1.85, "young_moduli_along_x_y_z_GPa": [164, 172, 203], "linear_compressibilities_along_x_y_z_per_TPa": [2.43, 2.48, 2.5], "longitudinal_sound_speed_km_per_s": 5.57, "transverse_sound_speed_km_per_s": 3.12, "mean_sound_speed_km_per_s": 3.48, "debye_temperature_K": 424, "minimum_lattice_thermal_conductivity_W_per_m_K": 1.1}, "ground_state": {"method": "r²SCAN", "program": "dft", "energy_above_hull_meV_per_atom": 0, "magnetic_order": "none"}, "run_times": {"this_property": ["r²SCAN relaxation in a fixed cell for the elastic constants, 9 runs (20 atoms, 72 k-points): from 15 s (3 steps) to 29 s (4 steps) on 16 vCPUs (AMD EPYC), summing to 3.2 min."]}}